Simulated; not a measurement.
{"formula": "Eu2B5O9Br", "space_group": "Pnn2", "property": "surface energy and band edges", "of": {"face": "(1 0 1)", "terminations": ["O, with BOBr at 0.44 Å beneath it as cut", "B, with O at 0.08 Å beneath it as cut"]}, "method": {"name": "r²SCAN on a slab", "program": "dft"}, "notes": ["The cut breaks 9.3 Eu–O (2.55 to 2.69 Å), 4.0 B–O (1.44 to 1.48 Å) and 1.3 Eu–Br (3.01 Å) bonds per nm², for the two new faces together.", "The slab's two sides differ, so its energy and stress are their means, and any pair of numbers is in the order of the terminations.", "The slab is bare and stoichiometric. A learned potential (PET-OMat) chose its cut and starting positions, from which r²SCAN relaxed it, with its middle held.", "The remaining notes are on the crystal's structure and ground state.", "r²SCAN can make the volume of a compound of divalent Eu 5% too small.", "r²SCAN puts europium's filled 4f states too high, so the real gap may be much wider than r²SCAN's.", "r²SCAN can choose the wrong magnetic order, or give one to a crystal that really has none."], "values": {"mean_surface_energy_J_per_m2": null, "ionisation_energy_eV": null, "electron_affinity_eV": null}, "structure": {"cell": {"a": 11.377, "b": 11.508, "c": 6.48}, "sites": [["Eu", "4c", 0.0519, 0.2454, 0], ["Eu", "4c", 0.2376, 0.4665, 0.3444], ["B", "4c", 0.0015, 0.7502, 0.4687], ["B", "4c", 0.1734, 0.7248, 0.6963], ["B", "4c", 0.2006, 0.813, 0.3444], ["B", "4c", 0.2212, 0.2048, 0.5282], ["B", "4c", 0.2365, 0.0358, 0.3054], ["O", "4c", 0.0459, 0.715, 0.6533], ["O", "4c", 0.0725, 0.7924, 0.3158], ["O", "4c", 0.1158, 0.2622, 0.4249], ["O", "4c", 0.1799, 0.7535, 0.9143], ["O", "4c", 0.2125, 0.0763, 0.4977], ["O", "4c", 0.2282, 0.2214, 0.7479], ["O", "4c", 0.228, 0.8148, 0.5662], ["O", "4c", 0.2319, 0.9231, 0.244], ["O", "4c", 0.2318, 0.6122, 0.65], ["Br", "2a", 0, 0, 0.8669], ["Br", "2b", 0, 0.5, 0.1278]], "relaxed_in": "r²SCAN", "starting_structure": "a calculated one from the Materials Project", "slab": {"atoms": 204, "thickness_A": 16.9, "surface_cell": {"a": 11.51, "b": 13.09, "gamma": 90.0}}}, "ground_state": {"method": "r²SCAN", "program": "dft", "energy_above_hull_meV_per_atom": 0, "magnetic_order": "ferromagnetic"}, "notes_on_the_results": {"notes": ["The slab, or the cell that it's set against, may not have kept the crystal's state of spins and orbitals, since the slab has under a quarter of that cell's gap. More than 3.5 Å below the face, neighbouring atoms move 0.5 Å against each other as the slab relaxes, so it may no longer be a piece of this crystal. So its figures are unreliable, and none is given as a value."], "on_the_method": {"known_error": "None applies, since it gives no value."}}, "run_times": {"this_property": ["The learned potential PET-OMat, first guess at the structure, which DFT may not use (68 atoms): 13 s on 4 vCPUs (Intel Xeon).", "The learned potential PET-OMat, screening and relaxations of candidate slabs, 6 runs: from 10 s (at most 96 atoms) to 13 min (at most 200 atoms, 4 faces) on 16 vCPUs, summing to 29 min.", "r²SCAN single point, 19 runs (spin-polarised): from 37 s (68 atoms, 24 k-points) to 14 min (204 atoms, 8 k-points, cell with vacuum) on 16 vCPUs, summing to 99 min.", "r²SCAN single point, 9 runs (spin-polarised, cell with vacuum): from 11 min (136 atoms, 45 k-points) to 47 min (204 atoms, 36 k-points) on 32 vCPUs, summing to 3.9 h.", "r²SCAN relaxation in a fixed cell, 5 runs (spin-polarised, cell with vacuum): from 1.8 min (68 atoms, 6 k-points, 9 steps) to 17 min (136 atoms, 18 k-points, 6 steps) on 16 vCPUs, summing to 39 min.", "r²SCAN relaxation in a fixed cell, 2 runs (204 atoms, spin-polarised, cell with vacuum): 14 min (12 k-points, 5 steps) and 33 min (18 k-points, 8 steps) on 32 vCPUs (Intel Xeon).", "r²SCAN single point with band energies, 2 runs (204 atoms, spin-polarised, cell with vacuum): 29 min (25 k-points, bands at 12 k-points) and 38 min (36 k-points, bands at 17 k-points) on 32 vCPUs (Intel Xeon).", "r²SCAN single point with band energies (68 atoms, 8 k-points, bands at 1 k-point, spin-polarised): 30 s on 16 vCPUs (Intel Xeon).", "HSE06 single point, 2 runs (8 k-points, spin-polarised): 66 s (68 atoms) and 60 min (136 atoms, cell with vacuum) on 32 vCPUs.", "Together these used 264 vCPU-hours.", "These runs were for 7 cuts of its faces together."]}}